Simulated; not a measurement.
{"formula": "Cs2Cu(SO4)2·6H2O", "space_group": "P2_1/c", "property": "relaxed structure and formation energy", "method": {"name": "r²SCAN", "program": "dft", "known_error": "On oxides and halides in our tests, it missed measured formation enthalpies by 0.07 eV per atom and volumes by 1% on average. Its competing phases and elements may have used any of our builds. Put on one zero, their energies agreed within 0.13 meV per atom in nine of ten, but about one magnetic run in fifty ended in another state."}, "notes": ["The hull is built from a list of measured and predicted phases of these elements, in the same method. Most of those were relaxed by a learned potential and then loosely by DFT, which in a few left the potential's cell as it was.", "In our tests the cohesive energies of 22 transition metals missed by 0.4 eV per atom on average, and a compound carries its elements' errors in proportion.", "The formation energy leaves out zero-point energy, which matters with so much hydrogen.", "A label such as H1 counts that element's sites, in the structure's order.", "r²SCAN can choose the wrong magnetic order, or give one to a crystal that really has none."], "caution": "Some of these results are doubtful; see the notes after them.", "values": {"formation_energy_eV_per_atom": -1.323, "energy_above_hull_meV_per_atom": 0, "cohesive_energy_eV_per_atom": 3.87, "band_gap_eV": 1.53, "gap_is_direct": true, "least_direct_gap_eV": 1.53, "density_g_per_cm3": 2.88, "volume_Å3_per_atom": 11.72, "magnetic_order": "ferromagnetic", "kind_of_order_is_decided_in_this_method": false, "net_moment_μB_per_formula_unit": 1.0, "dimensions_of_bonding": 3, "is_polar": false, "nearest_neighbours_Å": {"H–O": 0.98, "S–O": 1.47, "Cu–O": 1.96, "Cs–O": 3.09}, "neighbours": {"Cs": "9 O at 3.09 to 3.52 Å [2 more O at 3.86 Å]", "Cu": "6 O (2 at 1.96, 2 at 2.00 and 2 at 2.36 Å) [CuO₆ octahedron, uneven bonds]", "H1 and H2": "1 O at 0.98 Å, facing 1 O at 1.79 to 1.80 Å (O–H···O 174 to 175°)", "H3, H4, H5 and H6": "1 O at 0.98 to 0.99 Å, facing 1 O at 1.71 to 1.74 Å (O–H···O 168 to 171°)", "S": "4 O (1 at 1.47, 1 at 1.48 and 2 at 1.49 Å)", "O1": "2 H at 0.98 Å (105° apart), 1 Cu at 2.36 Å and 1 Cs at 3.20 Å", "O2 and O7": "1 S at 1.49 Å and 1 Cs at 3.13 to 3.16 Å", "O3": "2 H at 0.98 and 0.99 Å (109° apart), 1 Cu at 2.00 Å and 1 Cs at 3.38 Å", "O4": "1 S at 1.47 Å and 3 Cs (1 at 3.14, 1 at 3.24 and 1 at 3.52 Å)", "O5": "2 H at 0.99 Å (106° apart) and 1 Cu at 1.96 Å", "O6": "1 S at 1.48 Å and 2 Cs at 3.09 and 3.20 Å"}, "shortest_distances_of_other_pairs_Å": {"Cs–S": 3.71}, "lowest_mixture_of_other_formulas": [{"formula": "CuSO4·5H2O", "space_group": "P-1", "share_of_atoms": 0.677, "formation_energy_eV_per_atom": -1.11, "structure_is_from": "the Materials Project"}, {"formula": "Cs2SO4", "space_group": "Pnma", "share_of_atoms": 0.226, "formation_energy_eV_per_atom": -2.043, "structure_is_from": "the Materials Project"}, {"formula": "H2O", "space_group": "Cmc2_1", "share_of_atoms": 0.097, "formation_energy_eV_per_atom": -1.045, "structure_is_from": "the Materials Project"}], "energy_above_that_mixture_meV_per_atom": -8}, "measured": ["Measured at an unlisted temperature: a = 6.313 Å, b = 12.760 Å, c = 9.438 Å and β = 106.20° (Ballirano et al., Acta Crystallographica E, 2007; COD 2214425). The relaxed volume is 0.5% smaller. In the measured cell, the relaxed fractional coordinates put every atom but H within 0.06 Å of its measured place, and every H within 0.31 Å. A measured place of H is often rough, above all where it was found with X-rays, which hardly see H and put it too near the atom that it is bonded to.", "Measured: volume 11.78 Å³/atom (293 K, diffraction)."], "structure": {"cell": {"a": 6.277, "b": 12.739, "c": 9.449, "beta": 105.94}, "sites": [["Cs", "4e", 0.3556, 0.145, 0.6136], ["Cu", "2a", 0, 0, 0], ["H", "4e", 0.0153, 0.6854, 0.6787], ["H", "4e", 0.0772, 0.599, 0.7985], ["H", "4e", 0.0815, 0.1272, 0.2159], ["H", "4e", 0.3139, 0.0959, 0.1874], ["H", "4e", 0.3002, 0.637, 0.5345], ["H", "4e", 0.3236, 0.5628, 0.4067], ["S", "4e", 0.2609, 0.6456, 0.1237], ["O", "4e", 0.0095, 0.1115, 0.803], ["O", "4e", 0.0529, 0.676, 0.1599], ["O", "4e", 0.1564, 0.1112, 0.1396], ["O", "4e", 0.2108, 0.5804, 0.9897], ["O", "4e", 0.2851, 0.5633, 0.5012], ["O", "4e", 0.3833, 0.7412, 0.1033], ["O", "4e", 0.4024, 0.5835, 0.2487]], "relaxed_in": "r²SCAN", "before_relaxation": {"source": "a measured one from the Crystallography Open Database", "space_group": "P2_1/c", "cell": {"a": 6.313, "b": 12.76, "c": 9.438, "beta": 106.2}, "sites": [["Cs", "4e", 0.3556, 0.1454, 0.6141], ["Cu", "2a", 0, 0, 0], ["H", "4e", 0.017, 0.666, 0.681], ["H", "4e", 0.063, 0.599, 0.781], ["H", "4e", 0.094, 0.122, 0.199], ["H", "4e", 0.277, 0.093, 0.184], ["H", "4e", 0.308, 0.613, 0.534], ["H", "4e", 0.31, 0.551, 0.429], ["S", "4e", 0.2609, 0.6458, 0.1202], ["O", "4e", 0.0139, 0.1109, 0.8092], ["O", "4e", 0.0552, 0.6767, 0.1561], ["O", "4e", 0.1577, 0.1085, 0.145], ["O", "4e", 0.2107, 0.5821, 0.9862], ["O", "4e", 0.2836, 0.5634, 0.4998], ["O", "4e", 0.3844, 0.7403, 0.1008], ["O", "4e", 0.4, 0.5835, 0.244]]}}, "notes_on_the_results": {"notes": ["DFT reaches this structure both by itself and after a learned potential has taken the relaxation's first steps. No distortion of lower symmetry was looked for, except any that an order of spins or orbitals brings, so the crystal may be unstable against one.", "The lowest orders that were compared lie within 1 meV per magnetic atom of each other, so in this method the crystal would order only below about 10 K, if at all, unless other pairs of spins couple more strongly.", "The formation energy is relative to bcc Cs, fcc Cu, H₂ molecules, orthorhombic S₈ and O₂ molecules.", "Learned potentials relaxed some other structures of this formula and put them higher, and DFT didn't calculate them, so one may still be lower.", "The relaxed crystal is itself among the listed phases, one from the Materials Project, and the Materials Project or the COD lists a sample in its space group.", "The magnetic order is undecided, since the lowest states are too close to rank with confidence.", "The band gap is direct, at Γ. Both edges of the gap belong to the minority spin.", "Without a U, the gap in r²SCAN of a compound with moments on an open d shell can be several times too narrow."]}, "run_times": {"relaxation_and_ground_state": ["The learned potential PET-MAD, first guess at the structure, which DFT may not use (62 atoms): 35 s on 4 vCPUs (AMD EPYC).", "r²SCAN single point, 15 runs: from 6 s (62 atoms, 12 k-points, light settings) to 4.7 min (124 atoms, 36 k-points, spin-polarised) on 16 vCPUs, summing to 13 min.", "r²SCAN relaxation, 2 runs (62 atoms, 12 k-points, spin-polarised): 33 s (5 steps) and 44 s (7 steps) on 16 vCPUs (Intel Xeon).", "r²SCAN single point with band energies, 2 runs (62 atoms, 72 k-points, spin-polarised): 66 s (bands at 5 k-points) and 1.9 min (bands at 68 k-points) on 16 vCPUs (Intel Xeon).", "Together these used 4.6 vCPU-hours."]}}